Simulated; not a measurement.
{"formula": "MgZnGa5", "space_group": "P4/mmm", "property": "Bader charges", "method": {"name": "r²SCAN, with Bader's analysis of the density", "program": "our DFT code", "known_error": "In our tests on over 100 crystals, our DFT code's and VASP's mean charges of an element differed by 0.01 e in the median, and by about 0.3 e at most, in perchlorates, where our DFT code's match a calculation with all the electrons."}, "notes": ["Sites are numbered by element in the order of the structure's list, and are given only where an element's atoms differ by 0.05 e or more.", "A Bader charge is not an oxidation state: in a salt it's usually smaller, and in an alloy it also counts how the atoms share the space.", "Our own script averages the atoms' charges, and gives any maximum of the density on a bond between two like atoms of a non-metal or metalloid to those atoms.", "Electrons between the atoms, as in an electride, count as an atom's unless the density has a maximum there."], "caution": "The crystal's structure or ground state is in some doubt; see the notes after the results.", "structure": {"cell": {"a": 4.066, "c": 7.613}, "sites": [["Mg", "1a", 0, 0, 0], ["Zn", "1b", 0, 0, 0.5], ["Ga", "1c", 0.5, 0.5, 0], ["Ga", "4i", 0, 0.5, 0.28]], "relaxed_in": "r²SCAN", "starting_structure": "a calculated one from the Alexandria database"}, "values": {"mean_charges_e": {"Mg": 1.57, "Zn": -0.02, "Ga": -0.31}, "charges_of_unlike_sites_e": {"Ga1": -0.63, "Ga2": -0.23}, "mean_basin_volumes_Å3": {"Mg": 6.2, "Zn": 15.8, "Ga": 20.8}}, "ground_state": {"method": "r²SCAN", "program": "our DFT code", "energy_above_hull_meV_per_atom": 105, "magnetic_order": "none"}, "notes_on_the_results": {"notes": ["The remaining notes are on the crystal's structure and ground state.", "The crystal's relaxation moved far from the starting structure."]}, "run_times": {"this_property": ["Our DFT code, r²SCAN single point with Bader charges (7 atoms, 720 k-points): 16 s on 4 vCPUs (AMD EPYC)."]}}